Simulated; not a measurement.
{"formula": "Ba7PdAu4", "space_group": "Cm", "property": "orbital make-up of the electronic states", "method": {"name": "r²SCAN, with Löwdin's projections of the states", "program": "our DFT code", "known_error": "In our tests on 61 crystals, our DFT code and VASP agreed within 0.05 eV on a centre and 1 point on a share nine times in ten, but another choice of orbitals often changes a share by 10 to 60% of itself, and typically moves a centre by 0.1 eV, or by 0.3 for an early metal's d and 0.7 for a metal's p."}, "notes": ["Our DFT code projects the states on free atoms' orbitals, made orthogonal by Löwdin's method, and our own script averages over energy, so counts and shares are approximate.", "A shell's centre is the mean energy of the middle 80% of its filled states, over all its element's atoms, and its marks are the means around their 10% and 90% points. Its count includes its share of the bonds, so a formally empty shell has one too.", "Energies are from the Fermi level, and states are counted down to −12 eV, or −17 for Ba 5p. A shell may have gaps between its marks, so its centre is a mean and needn't be a level. Weight in a distant band can pull a mark far out, and the centre too.", "Densities of states are of both spins, and are converged to about 5%, except beside narrow peaks and in dips. Those at the Fermi level are averaged over about 0.1 eV, so beside a steep edge they take in its tail.", "The rest of the states lies in shells that aren't named, such as most elements' outer s, or in no orbital, as between the atoms. Most metals' empty p shells aren't projected on, so their neighbours' counts and shares take in part of that weight.", "The empty d shell of Ba is projected on for the shares, and not for the counts.", "The d shell of Ba is wide enough to take in part of the neighbours' states, so its weight at the Fermi level can be too high.", "These states are calculated without spin–orbit coupling, which would split Au 5d and Ba 5p."], "structure": {"cell": {"a": 15.409, "b": 4.59, "c": 13.966, "beta": 104.7}, "sites": [["Ba", "2a", 0, 0, 0], ["Ba", "2a", 0.0753, 0, 0.5601], ["Ba", "2a", 0.2932, 0, 0.4166], ["Ba", "2a", 0.3832, 0, 0.7293], ["Ba", "2a", 0.5404, 0, 0.2754], ["Ba", "2a", 0.6918, 0, 0.8269], ["Ba", "2a", 0.7691, 0, 0.1355], ["Pd", "2a", 0.1518, 0, 0.2046], ["Au", "2a", 0.0377, 0, 0.7796], ["Au", "2a", 0.3369, 0, 0.9653], ["Au", "2a", 0.7367, 0, 0.5892], ["Au", "2a", 0.9183, 0, 0.3505]], "relaxed_in": "r²SCAN", "starting_structure": "a calculated one from the Alexandria database"}, "values": {"filled_shells": {"Ba 5p": {"electrons_per_atom": 6.0, "centre_eV": -14.37, "lower_mark_eV": -14.6, "upper_mark_eV": -14.2}, "Pd 4d": {"electrons_per_atom": 9.7, "centre_eV": -2.83, "lower_mark_eV": -3.0, "upper_mark_eV": -2.7}, "Au 5d": {"electrons_per_atom": 9.9, "centre_eV": -4.69, "lower_mark_eV": -5.0, "upper_mark_eV": -4.5}}, "states_at_the_fermi_level_per_eV_per_atom": 0.65, "mean_states_per_eV_per_atom_in_ranges_from_the_fermi_level": {"−1.5 to 0 eV": 0.44, "−0.3 to 0 eV": 0.63, "0 to 0.3 eV": 0.69, "0 to 1.5 eV": 1.24}, "shares_at_the_fermi_level_percent": {"Ba 5d": 63, "Au 5d": 1, "the rest": 36}, "states_at_the_fermi_level_per_eV_per_atom_of_its_element": {"Ba 5d": 0.69, "Pd 4d": 0.037, "Au 5d": 0.022}}, "ground_state": {"method": "r²SCAN", "program": "our DFT code", "energy_above_hull_meV_per_atom": 19, "magnetic_order": "none"}, "notes_on_the_results": {"notes": ["Within 1.5 eV of the Fermi level the density of states, per eV and atom and averaged over about 0.1 eV, is highest (1.70) at +1.35 eV. Unaveraged, it is under 0.002, as in a gap or a very light band, from about −1.62 to −1.42 eV."]}, "run_times": {"this_property": ["Our DFT code, r²SCAN single point with density of states, 2 runs (12 atoms, 192 k-points, 1,125-point k-mesh for the density of states): 3.2 to 3.9 min each on 16 vCPUs (AMD EPYC).", "Of these, the runs added for the analysis of the shells (methods run: r²SCAN) used 63 vCPU-minutes.", "Of these, the runs added for the analysis of the Fermi level (methods run: r²SCAN) used 52 vCPU-minutes.", "A calculation may also rest on runs that weren't added for it."]}}